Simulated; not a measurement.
{"subject": "Diffusion of one Nb adatom at a B step (with a triangular microfacet) of Zn(0001)", "series": ["Adatoms at a B step (with a triangular microfacet) of Zn(0001), in which the adatom changes", "Nb adatoms at a B step (with a triangular microfacet) of metals' close-packed faces, in which the substrate's metal changes"], "substrate": "The cell has Zn₁₀₈ and one adatom, in 7.78 × 18.63 Å at 90°, and is 25.9 Å high. It was cut from the hcp crystal (a = 2.594 Å in r²SCAN+rVV10, and r²SCAN+rVV10's c/a of 1.881), with close-packed rows along x, and its lowest 54 atoms are held. The slab is the vicinal (1 0 -1 8) face, whose straight steps have no kinks and lie only four or five rows apart. The clean slab was relaxed in each semilocal method, also from one random shake, which found nothing lower by over 0.02 eV. No other reconstruction was tried, whatever the real face does.", "method": {"r²SCAN+rVV10": "Plane-wave PAW in the DFT code, with a cutoff of 450 eV (the middle of a smooth one), 4 × 2 k-points shifted off Γ, Gaussian smearing of 0.15 eV extrapolated to zero, and a dipole correction. Spin is collinear, with a free moment. Each site and saddle is converged to 0.03 eV/Å on DFT's own forces, and each saddle's DFT curvature along its path is negative or nearly zero, unless a doubt says otherwise. Forces had an SCF tolerance of 1e-6 eV an atom, which is looser than the default. Each energy had the default, and the program's search for lower electronic states.", "PBEsol": "Converged in the same way at its own lattice constant (+0.1%), with a cutoff of 420 eV. r²SCAN+rVV10's points didn't give its barriers, so it had a search of its own, from those paths.", "RPBE": "Converged in the same way at its own lattice constant (+3.2%), with a cutoff of 420 eV. Its points began at r²SCAN+rVV10's, and it had no search of its own for other sites or paths.", "search": "The learned potential PET-MAD-S v1.6.0 and then PET-OMAD-S v1.0.0, corrected to this case's 39 r²SCAN+rVV10 points, proposed the structures. From 18 unlike places it found 3 sites and traced 3 paths between sites. Exchange with the surface's atoms isn't covered. Every energy here is DFT's, but which sites a saddle joins, and the stability of each point in other directions, rest on that corrected potential.", "left_out": "The energies have no zero-point or thermal part, and no spin–orbit coupling. The cell is neutral, and the surface has no defects but those named."}, "known_errors": ["Against 5 measured barriers along steps, r²SCAN+rVV10's median error is 35% (0.27 eV), and against 10 measured Ehrlich–Schwoebel barriers it is 0.15 eV (120% of their mean size), with 0.68 eV the worst. PBEsol's are 39% and 136%, and RPBE's 30% and 98%. Always guessing the median measured value would err by 18% and 0.05 eV (44%), so both miss our marks. It was noticed afterwards that one measured descent probably counts from a trap at the step's brink. Counted so, r²SCAN+rVV10's median error falls to 0.10 eV (85%), which still misses. Real steps have kinks, at which descent can be easier. On flat faces, mostly of metals, r²SCAN+rVV10's barriers have a median error of 26% against 87 measurements, which misses our mark of 20%.", "Against 26 measured adsorption energies of metal atoms, nearly all on metals, r²SCAN+rVV10's median error is 26% (0.53 eV; always guessing the measured median gives 15%), and it binds too strongly in 21. That misses our mark of 10%.", "A harder search from other starts, begun on another potential, was made for 7 random cases of this sort (1 slower one had not ended, and may do worse). It changed none of 27 barriers by over 0.03 eV, and 1 more had a value in only one of the searches. Rearranged structures are only met by chance, and it met one over 0.1 eV below the usual search's lowest in none of those cases.", "In 4 random cases at steps, one more layer with a finer k-mesh and more vacuum changed barriers by a mean of 0.02 eV (4% of their mean size) and at most 0.05 eV, and adsorption energies by a mean of 0.01 eV (1% or less of their mean size) and at most 0.01 eV. It changed one case's Ehrlich–Schwoebel barriers by more, from +0.09 to -0.06 eV by a hop, and from -0.07 to -0.16 by exchange. Wider terraces weren't tried. "], "meanings": "An adsorption energy is from the clean slab and the free atom, and is negative where the atom binds. The terrace's hop runs along the step, between the first and second rows behind the edge's own. A barrier for descending counts from the lowest site at the brink, or from the terrace's if the brink has none. An Ehrlich–Schwoebel barrier is the descent's saddle less that of the terrace's hop. In an exchange the adatom takes the place of an atom of the edge, and pushes it out to the step's foot. Exchange on the terrace and along the foot isn't covered, though on some (100) faces it is the terrace's easier move.", "doubts": ["Some of these results are doubtful; see the notes after them."], "energies_eV": {"adsorption energy in the rearranged structure": {"r²SCAN+rVV10": -5.356}}, "not_found": ["The barrier for hopping on the terrace isn't given in r²SCAN+rVV10 and RPBE, as r²SCAN+rVV10's lowest route has its top at the brink, between the edge's row and the first one behind it. That route's top lies 0.72 and 1.04 eV above the site.", "The barrier for hopping on the terrace isn't given in PBEsol, as PBEsol's lowest route has its top at the brink, between the edge's row and the first one behind it. That route's top lies 0.96 eV above the site.", "r²SCAN+rVV10 has no barrier for hopping along the step's foot, as its search found no stable site or no path for that.", "PBEsol has no barrier for hopping along the step's foot, as its search found no stable site or no path for that.", "Nor is any Ehrlich–Schwoebel barrier given in r²SCAN+rVV10, PBEsol and RPBE, as those count from the terrace's saddle.", "r²SCAN+rVV10 has no barrier for descending by a hop, as its search found no stable site or no path for that.", "PBEsol has no barrier for descending by a hop, as its search found no stable site or no path for that."], "sites_and_saddles_in_r²SCAN+rVV10": {"terrace site": {"nearest_neighbours_A": "1 Zn at 2.47, 2 Zn at 2.72, 2 Zn at 2.73, 2 Zn at 2.76", "distance_beyond_the_edge's_row_A": -2.4, "height_over_the_edge's_row_A": 1.97, "most_displaced_atom_of_the_slab": "Zn, by 1.06 Å, with its neighbours 1 Zn at 2.47, 1 Zn at 2.54, 2 Zn at 2.56, 1 Zn at 2.60, 1 Nb at 2.72 Å", "adatom's_Bader_charge_e": 0.62, "adatom's_Hirshfeld_moment_muB": 0.6, "cell's_moment_muB": 0.7, "change_in_the_work_function_eV": -0.45, "atoms_around_the_adatom_A": "Nb 0.00 0.00 0.00; Zn -0.01 0.54 -2.41; Zn -2.59 0.11 -0.82; Zn 2.59 0.11 -0.82; Zn 1.28 2.28 -0.81; Zn -1.28 2.28 -0.80; Zn -1.27 -1.81 -1.65; Zn 1.27 -1.81 -1.65"}, "saddle on the terrace, whose barrier isn't given": {"energy_over_the_terrace_site_eV": 0.723, "nearest_neighbours_A": "1 Zn at 2.56, 1 Zn at 2.60, 1 Zn at 2.72, 1 Zn at 2.82", "distance_beyond_the_edge's_row_A": -0.97, "height_over_the_edge's_row_A": 1.81, "most_displaced_atom_of_the_slab": "Zn, by 0.54 Å", "adatom's_Bader_charge_e": 0.5, "adatom's_Hirshfeld_moment_muB": 2.89, "cell's_moment_muB": 3.01, "change_in_the_work_function_eV": -0.58, "adatom's_rough_share_of_the_motion_along_the_path": 0.46, "atoms_around_the_adatom_A": "Nb 0.00 0.00 0.00; Zn -0.56 -0.80 -2.37; Zn 0.86 1.95 -1.49; Zn -1.74 1.49 -1.46; Zn 2.03 -0.72 -1.82; Zn -3.10 -0.76 -1.84; Zn 0.79 -2.94 -2.49; Zn 3.41 1.45 -1.46"}, "rearranged structure": {"energy_over_the_terrace_site_eV": -1.715, "nearest_neighbours_A": "1 Zn at 2.57, 1 Zn at 2.58, 2 Zn at 2.66, 2 Zn at 2.75, 2 Zn at 2.77", "distance_beyond_the_edge's_row_A": 2.25, "height_over_the_edge's_row_A": -0.32, "most_displaced_atom_of_the_slab": "Zn, by 1.64 Å, with its neighbours 1 Zn at 2.48, 2 Zn at 2.52, 1 Zn at 2.54, 1 Nb at 2.66, 1 Zn at 2.66, 1 Zn at 2.68 Å", "adatom's_Bader_charge_e": 0.79, "adatom's_Hirshfeld_moment_muB": 0.0, "change_in_the_work_function_eV": -0.03, "atoms_around_the_adatom_A": "Nb 0.00 0.00 0.00; Zn 0.00 1.40 -2.15; Zn 0.00 -2.58 0.00; Zn 2.62 0.33 -0.30; Zn -2.62 0.33 -0.30; Zn -1.31 2.42 -0.07; Zn 1.31 2.42 -0.07; Zn -1.29 -0.89 -2.28; Zn 1.29 -0.89 -2.28; Zn 2.49 -2.18 -0.16; Zn -2.49 -2.18 -0.16"}}, "clean_surface": {"work_function_eV": {"r²SCAN+rVV10": 4.28, "PBEsol": 4.26, "RPBE": 3.95}}, "free_atom": {"moment_muB": {"r²SCAN+rVV10": 5.0, "PBEsol": 5.0, "RPBE": 5.0}, "has_fractional_occupations_in": ["PBEsol"]}, "notes_on_the_results": {"doubts": ["At the rearranged structure an atom far from the adatom has moved by 1.2 Å, so its energy probably depends on the cell's size."]}, "run_times": ["r²SCAN+rVV10 relaxation of a bulk metal in the DFT code (2 atoms): 10 s on 8 vCPUs (AMD EPYC).", "r²SCAN+rVV10 relaxation of a clean slab (108 atoms): 412 s on 16 vCPUs (AMD EPYC).", "search for sites and paths on the learned potential PET-MAD-S v1.6.0 (109 atoms): 424 s on 8 vCPUs (AMD EPYC).", "r²SCAN+rVV10 single points that steer the search in the DFT code, 12 runs (109 atoms): 15 to 42 s each on one H100.", "search for sites and paths on the learned potential PET-OMAD-S v1.0.0, corrected to the DFT points so far, 8 runs (109 atoms): 152 to 1,134 s each on 8 vCPUs (AMD EPYC, Intel Xeon).", "r²SCAN+rVV10 points that settle a minimum, and its search for lower states, in the DFT code, 2 runs (109 atoms): 46 to 69 s each on one H100.", "r²SCAN+rVV10 points that settle a saddle, and its search for lower states, in the DFT code (109 atoms): 115 s on one H100.", "r²SCAN+rVV10 single point of a clean slab, with the search for lower states, in the DFT code (108 atoms): 334 s on 16 vCPUs (AMD EPYC).", "r²SCAN+rVV10 states of a free atom in the DFT code (1 atoms): 89 s on 8 vCPUs (AMD EPYC).", "PBEsol relaxation of a bulk metal in the DFT code (2 atoms): 8 s on 8 vCPUs (AMD EPYC).", "PBEsol relaxation of a clean slab, 2 runs (108 atoms): 30 to 215 s each on 16 vCPUs (AMD EPYC).", "PBEsol single point of a clean slab, with the search for lower states, in the DFT code (108 atoms): 244 s on 16 vCPUs (AMD EPYC).", "PBEsol states of a free atom in the DFT code (1 atoms): 28 s on 8 vCPUs (AMD EPYC).", "PBEsol points that settle a minimum, and its search for lower states, in the DFT code, 2 runs (109 atoms): 34 to 59 s each on one H100.", "PBEsol points that settle a saddle, and its search for lower states, in the DFT code, 2 runs (109 atoms): 44 to 48 s each on one H100.", "PBEsol single points that steer the search in the DFT code, 4 runs (109 atoms): 15 to 27 s each on one H100.", "RPBE relaxation of a bulk metal in the DFT code (2 atoms): 8 s on 8 vCPUs (AMD EPYC).", "RPBE relaxation of a clean slab, 2 runs (108 atoms): 67 to 287 s each on 16 vCPUs (AMD EPYC).", "RPBE single point of a clean slab, with the search for lower states, in the DFT code (108 atoms): 259 s on 16 vCPUs (AMD EPYC).", "RPBE states of a free atom in the DFT code (1 atoms): 17 s on 8 vCPUs (AMD EPYC).", "RPBE points that settle a minimum, and its search for lower states, in the DFT code (109 atoms): 91 s on one H100.", "RPBE points that settle a saddle, and its search for lower states, in the DFT code (109 atoms): 65 s on one H100."]}